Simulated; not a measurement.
{"formula": "C15H14N4O4", "space_group": "P-1", "property": "spin–orbit splittings at the band edges", "method": {"name": "r²SCAN with spin–orbit coupling", "program": "dft", "known_error": "In our tests on 11 semiconductors with no atom heavier than tellurium, r²SCAN's split-off energies were typically 5% under the measured ones (in Carrier and Wei, arXiv:cond-mat/0403409), while its gaps are usually too narrow, and its spin splittings have had only one test against measurement (Sakano et al., arXiv:1205.3005)."}, "notes": ["The bands, and so the gap, were made self-consistent with spin–orbit coupling, with no atom moved.", "The crystal has an inversion, which with time reversal keeps every level twofold, so no band's spins are split.", "Coordinates of k are in the reciprocal axes of the conventional cell."], "caution": "The crystal's structure or ground state is in some doubt; see the notes after the results.", "structure": {"cell": {"a": 7.555, "b": 9.164, "c": 10.042, "alpha": 97.06, "beta": 93.96, "gamma": 97.71}, "sites": [["C", "2i", 0.0371, 0.2297, 0.2928], ["C", "2i", 0.0284, 0.6394, 0.6634], ["C", "2i", 0.0347, 0.9024, 0.6644], ["C", "2i", 0.1641, 0.6408, 0.5767], ["C", "2i", 0.1712, 0.9038, 0.5781], ["C", "2i", 0.2372, 0.7731, 0.5334], ["C", "2i", 0.3087, 0.6744, 0.3095], ["C", "2i", 0.3242, 0.2906, 0.956], ["C", "2i", 0.3491, 0.7513, 0.9204], ["C", "2i", 0.3837, 0.7715, 0.4371], ["C", "2i", 0.3898, 0.3779, 0.0821], ["C", "2i", 0.419, 0.1848, 0.895], ["C", "2i", 0.4191, 0.8351, 0.0435], ["C", "2i", 0.4428, 0.6481, 0.8596], ["C", "2i", 0.4436, 0.2708, 0.5004], ["H", "2i", 0.0159, -0.0044, 0.3015], ["H", "2i", 0.0248, 0.4647, 0.3037], ["H", "2i", 0.1427, 0.2286, 0.2252], ["H", "2i", 0.1846, 0.6998, 0.2603], ["H", "2i", 0.2128, 0.5378, 0.5419], ["H", "2i", 0.2253, 1.0072, 0.5438], ["H", "2i", 0.1853, 0.5037, 0.1027], ["H", "2i", 0.2219, 0.7697, 0.8742], ["H", "2i", 0.3416, 0.2729, 0.5723], ["H", "2i", 0.3647, 0.1202, 0.8001], ["H", "2i", 0.411, 0.8845, 0.41], ["H", "2i", 0.3909, 0.5836, 0.7644], ["H", "2i", 0.3919, 0.1911, 0.4122], ["H", "2i", 0.4673, 0.3805, 0.4677], ["O", "2i", 0.058, 0.3849, 0.9432], ["O", "2i", 0.1278, 0.2536, 0.7653], ["O", "2i", 0.1676, 0.9501, 0.0557], ["O", "2i", 0.3832, 0.017, 0.2149], ["N", "2i", 0.1606, 0.3099, 0.8834], ["N", "2i", 0.3055, 0.4843, 0.1445], ["N", "2i", 0.3167, 0.9411, 0.1088], ["N", "2i", 0.3858, 0.5659, 0.2617]], "relaxed_in": "r²SCAN+rVV10", "starting_structure": "a measured one from the Crystallography Open Database"}, "values": {"r²SCAN_gap_without_the_coupling_eV": 1.85, "r²SCAN_gap_with_the_coupling_eV": 1.85, "valence_top_at": "zone-boundary point k = (0, 0.5, −0.5)", "conduction_bottom_at": "zone-boundary point k = (0, 0, 0.5)", "valence_spin_splitting_meV": 0, "valence_spin_splitting_coefficient_α_eV_Å": 0, "conduction_spin_splitting_meV": 0, "conduction_spin_splitting_coefficient_α_eV_Å": 0}, "ground_state": {"method": "r²SCAN+rVV10", "program": "dft", "energy_above_hull_meV_per_atom": 407, "magnetic_order": "none"}, "notes_on_the_results": {"notes": ["Without the coupling, neither edge is a threefold level that lies clear of the other bands, so no split-off energy is given.", "The remaining notes are on the crystal's structure and ground state.", "Its volume ends 8% smaller than in the measured structure from which it began. The calculation leaves out thermal and zero-point expansion.", "In our tests on crystals of molecules, so narrow a gap in r²SCAN+rVV10 was typically 25 to 40% narrower than HSE06's, which may itself be too narrow."]}, "run_times": {"this_property": ["r²SCAN single point, 2 runs (74 atoms): 17 s (18 k-points) and 37 s (60 k-points) on 16 vCPUs (Intel Xeon).", "r²SCAN single point with band energies, 3 runs (74 atoms, 18 k-points): from 7 s (bands at 14 k-points) to 52 s (bands at 65 k-points) on 16 vCPUs, summing to 77 s.", "r²SCAN+SOC single point with band energies (74 atoms, 18 k-points, with a search for the band edges over many further k-points): 19 s on 16 vCPUs (AMD EPYC).", "Together these used 40 vCPU-minutes."]}}